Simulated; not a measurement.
{"material": "amorphous Al₃₂La₃₁Si₂₅Zr₁₂ oxide", "nominal_atomic_percent": {"Al": 11.92, "La": 11.55, "O": 62.76, "Si": 9.31, "Zr": 4.47}, "how_its_cells_were_made": "The learned potential PET-MAD-S 1.6 cooled 6 melts of about 102 atoms (starting temperature 3800 to 4300 K) at 84 to 94 K/ps, with its pressure corrected to DFT's, to 45% of their starting temperature, and then to 300 K in a few ps. VASP, in r²SCAN+rVV10 without spin, then relaxed each glass's atoms and volume at 0 K. Springs kept the hot anions from pairing. So fast a quench leaves more disorder than a real glass has, and the composition may really crystallise or unmix.", "cell": "Number 3 of 6. One cell's values scatter about the glass's.", "atoms_in_the_cell": {"Al": 12, "La": 12, "O": 64, "Si": 9, "Zr": 5}, "structure": {"method": "A learned potential's quench, last relaxed in r²SCAN+rVV10 by our DFT code.", "cubic_cell_side_angstrom": 11.116, "positions_angstrom": {"Al": [[7.16, 2.53, 1.24], [5.13, 8.55, 11.03], [8.7, 1.73, 3.62], [4.44, 1.74, 2.25], [8.56, 7.22, 4.73], [5.08, 0.96, 5.56], [9.52, 7.1, 1.72], [2.49, 3.5, 1.68], [0.38, 0.56, 4.01], [5.23, 3.46, 6.88], [7.13, 10.27, 4.15], [3.79, 1.43, 8.44]], "La": [[0.63, 5.78, 10.75], [4.76, 5.06, 11.0], [1.84, 3.97, 7.7], [3.94, 9.87, 3.11], [10.78, 4.25, 4.02], [0.56, 8.1, 4.22], [9.86, 8.57, 8.56], [1.5, 9.2, 0.52], [8.96, 11.08, 0.85], [6.35, 4.68, 3.7], [8.39, 2.87, 6.69], [5.69, 9.49, 7.77]], "O": [[1.37, 7.84, 9.81], [4.14, 3.15, 8.28], [5.38, 7.16, 6.97], [5.98, 10.46, 5.48], [4.17, 7.0, 4.55], [3.84, 2.5, 5.79], [8.44, 9.15, 4.88], [0.35, 3.73, 9.68], [10.15, 1.59, 10.66], [10.15, 7.28, 6.02], [8.74, 2.22, 1.87], [3.26, 9.04, 7.69], [2.02, 1.27, 8.27], [6.67, 4.25, 7.63], [6.25, 9.25, 2.98], [8.01, 0.14, 3.0], [6.2, 9.9, 10.54], [5.99, 2.66, 2.52], [4.98, 4.82, 5.69], [6.22, 2.1, 6.29], [0.31, 0.03, 2.23], [10.75, 10.39, 4.99], [7.01, 1.3, 11.04], [1.45, 3.47, 5.41], [8.4, 8.47, 1.59], [2.75, 0.71, 2.09], [2.04, 5.17, 1.43], [2.31, 8.07, 2.62], [0.99, 2.6, 1.5], [6.01, 7.48, 1.0], [5.1, 0.37, 1.28], [3.05, 6.06, 6.89], [3.03, 3.11, 3.34], [1.88, 1.0, 4.84], [1.44, 0.46, 10.94], [9.24, 6.13, 8.2], [7.27, 6.92, 3.33], [2.29, 9.48, 5.03], [8.82, 3.83, 9.87], [7.75, 6.1, 5.79], [9.18, 5.81, 0.51], [7.02, 5.81, 9.87], [0.64, 6.19, 7.87], [4.14, 0.33, 7.03], [11.1, 7.57, 1.24], [7.06, 4.21, 0.68], [4.64, 5.4, 2.19], [10.29, 4.54, 6.33], [4.75, 0.66, 9.64], [2.75, 5.42, 9.64], [10.46, 1.92, 3.98], [0.65, 10.13, 7.85], [7.52, 8.23, 8.25], [8.5, 0.7, 5.31], [3.89, 2.95, 0.83], [3.75, 9.15, 0.73], [10.39, 10.07, 10.24], [1.38, 5.94, 4.13], [4.61, 0.86, 3.87], [9.75, 6.66, 3.45], [4.58, 7.55, 9.69], [8.3, 3.35, 4.37], [9.16, 10.28, 7.26], [10.17, 2.04, 8.25]], "Si": [[9.26, 10.43, 5.7], [6.93, 8.02, 2.19], [10.38, 5.99, 7.04], [4.39, 6.31, 5.99], [1.36, 1.04, 1.35], [8.05, 4.98, 10.77], [10.1, 2.87, 9.68], [2.58, 2.5, 4.8], [5.68, 0.31, 10.92]], "Zr": [[2.87, 7.22, 8.62], [0.28, 0.49, 9.21], [2.27, 10.48, 6.71], [7.17, 6.26, 7.75], [2.99, 6.26, 3.0]]}}, "density": {"method": "The volume that VASP's r²SCAN+rVV10 gave after the learned potential's quench.", "known_error": "It was 4% from the measured density (root mean square) in 45 oxide glasses and dense films.", "g_per_cm3": 4.5}, "thermal_conductivity": {"method": "Calculated by the harmonic theory of Allen and Feldman, in r²SCAN+rVV10 without spin, by our plane-wave PAW DFT code. That relaxed the cell's atoms again at its volume, to 0.003 eV/Å, and found its force constants by perturbation theory, at 500 eV and Γ. They were interpolated to 4×4×4 wavevectors, with the long-ranged forces of the Born charges. A mode's diffusivity sums its couplings to the others by the heat flux, and we gave that sum's delta function a Gaussian's standard deviation of 1.2 meV, which is four spacings of the lower half of the modes. The modes have Bose–Einstein statistics, and the structure is frozen at every temperature. Anharmonicity, the long free paths of sound waves, any electrons' heat and a film's interfaces are left out.", "known_error": "It usually reads low, and it failed its check on films. For about 55 bulk oxide glasses at room temperature, it gave a median 0.8 of the measured value, and 0.65 to 1.1 for eight in ten. About a quarter of those were measured as diffusivities, which we multiplied by our own heat capacities. For 19 oxide and nitride films the median was 0.8 too, but that range was 0.5 to 1.6, and it predicted the changes between one laboratory's films no better than assuming none. In–Zn and In–Ga–Zn oxides read 0.45 to 0.75, and no oxide of Hf or Zr could be checked. Other temperatures are nearly unchecked, and the cold values can be much lower still, as Si₃N₄'s was at 100 K.", "at_300_k_w_per_m_k": 0.802, "along_x_y_and_z_at_300_k_w_per_m_k": [0.832, 0.816, 0.756], "by_temperature_w_per_m_k": {"100 K": 0.402, "150 K": 0.557, "200 K": 0.668, "250 K": 0.746, "300 K": 0.802, "400 K": 0.873, "500 K": 0.913, "600 K": 0.938}, "notes_on_the_results": {"cautions": ["It had an imaginary mode of 15.3 cm⁻¹ at Γ, and was pushed along that and relaxed again."]}}, "dielectric_response": {"method": "Perturbation theory in r²SCAN+rVV10 by our DFT code, on a shifted 2×2×2 mesh, with the ions' part from the harmonic modes at Γ. One soft mode can dominate that part in a cell.", "known_error": "These weren't themselves checked against measurements. In 356 oxide cells both constants were a median 2% above those of a method in VASP, whose static constant erred by about 25% against measured oxides. That one was 1.6 to 1.8 times too high for five of nine films with much La or Zr, and only 0.4 to 0.6 of the four highest measured constants, those of Nb₂O₅, SrTa₂O₆, LaLuO₃ and a bismuth borate.", "electronic_dielectric_constant": 3.38, "static_dielectric_constant": 16.1, "mean_born_charges_e": {"Al": 2.81, "La": 4.06, "O": -2.11, "Si": 3.26, "Zr": 4.67}}, "run_times": ["r²SCAN+rVV10 relaxation, perturbation theory with a field and Allen–Feldman sums in our DFT code (102 atoms): 1,310 s on 16 vCPUs (AMD EPYC)."]}